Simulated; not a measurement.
{"formula": "CrNiAl2", "space_group": "P4/mmm", "property": "electric field gradients and quadrupole couplings", "method": {"name": "r²SCAN", "program": "our DFT code", "known_error": "In our tests on 74 crystals, none a known magnet or with a U, 83 quadrupole couplings lay typically 10% from the measured ones, but small ones can be far off, and in four salts with nearly degenerate d orbitals Fe's Mössbauer splittings were mostly 1.6 to 3 times too large."}, "notes": ["The gradients are for atoms at rest. Vzz is the tensor's principal value of largest size. A coupling is the size of eQVzz/h, for the isotope's tabulated quadrupole moment Q (Stone, IAEA, INDC(NDS)-0833, 2021).", "The gradient at Ni is less sure than the known error says. In our repeats of gradients over 0.3 × 10²¹ V/m² that passed our other checks, our DFT code's and VASP's sizes differed by over a quarter at 17 of 48 sites of Ni and 12 of 44 of Ir, against 4% of all others.", "The gradients are those of the magnetic state, whose order, uneven filling of the orbitals or slight distortion can give a site a gradient or an asymmetry that the structure's symmetry forbids. Where it makes a site's atoms differ, the largest is given. An NQR line leaves out the hyperfine field of that order, which would split it.", "The remaining notes are on the crystal's structure and ground state.", "r²SCAN puts the magnetic metals Cr, Fe and Co too low in energy beside many of their compounds, so one that has been made can seem unstable, most of all where that element is among its competing phases.", "r²SCAN can give a metal moments that are too large, or that the real one lacks, and can choose the wrong order."], "caution": "Some of these results are doubtful; see the notes after them.", "values": {"sites": {"Cr": {"Vzz_1e21_V_per_m2": 2.16, "asymmetry": 0.0, "isotope": "53Cr", "quadrupole_coupling_size_MHz": 7.83, "highest_NQR_line_MHz": 3.92}, "Ni": {"Vzz_1e21_V_per_m2": 2.78, "asymmetry": 0.0, "isotope": "61Ni", "quadrupole_coupling_size_MHz": 10.9, "highest_NQR_line_MHz": 5.44}, "Al": {"Vzz_1e21_V_per_m2": 0.64, "asymmetry": 0.56, "Vzz_axis": "at right angles to c", "isotope": "27Al", "quadrupole_coupling_size_MHz": 2.26, "highest_NQR_line_MHz": 0.642}}}, "structure": {"cell": {"a": 4, "c": 3.218}, "sites": [["Cr", "1a", 0, 0, 0], ["Ni", "1c", 0.5, 0.5, 0], ["Al", "2e", 0, 0.5, 0.5]], "relaxed_in": "r²SCAN", "starting_structure": "a calculated one from the Alexandria database"}, "ground_state": {"method": "r²SCAN", "program": "our DFT code", "energy_above_hull_meV_per_atom": 97, "magnetic_order": "antiferromagnetic", "kind_of_order_is_decided_in_this_method": false}, "notes_on_the_results": {"notes": ["By Löwdin's projections, Al's p orbital along the axis of Vzz holds 0.79 electrons, and the two across it 0.81 each on average. These counts move charge from anions to cations, so they compare only between sites with like neighbours, and to about 0.03 electron. In our tests an imbalance of under 0.2 electron followed the gradient poorly.", "At Cr and Ni, a coarser mesh of k-points may change the gradient by up to a quarter, or by 0.04 × 10²¹ V/m² where it is small.", "The remaining notes are on the crystal's structure and ground state.", "Another structure of this formula, one built by analogy with a form of MnNiAl₂, in space group P4/mmm too but with its atoms arranged differently, lies 53 meV per atom below the crystal.", "The magnetic order is undecided, since the lowest states are too close to rank with confidence."]}, "run_times": {"this_property": ["Our DFT code, r²SCAN single point with electric field gradients, 2 runs (8 atoms, spin-polarised): 29 s (1,694 k-points) and 50 s (3,872 k-points) on 16 vCPUs.", "Our DFT code, r²SCAN single point (8 atoms, 2,016 k-points, spin-polarised): 52 s on 16 vCPUs (Intel Xeon).", "Together these used 35 vCPU-minutes."]}}